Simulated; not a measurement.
{"formula": "K2PuZrTe4", "space_group": "P2/m", "property": "relaxed structure and formation energy", "method": {"name": "r²SCAN+rVV10", "program": "dft", "known_error": "On compounds of Pa to Cm in our tests, with or without rVV10, it missed over 50 measured formation enthalpies by 0.07 to 0.08 eV per atom and 147 volumes by 2.2% on average."}, "notes": ["A learned potential took the relaxation's first steps, and DFT finished it. No distortion of lower symmetry was looked for, except any that an order of spins or orbitals brings, so the crystal may be unstable against one.", "The values with spin–orbit coupling rest on a further run, with no atom moved and the spins started along c. All the others leave it out. With Pa to Cm we haven't tested the coupling's effect on the formation energy against measurement, and it can differ much between functionals and between programs.", "The hull is built from a list of measured and predicted phases of these elements, in the same method. Most of those were relaxed by a learned potential and then loosely by DFT, which in a few left the potential's cell as it was.", "In our tests the cohesive energies of 22 transition metals missed by 0.4 eV per atom on average, and a compound carries its elements' errors in proportion.", "In our tests the cohesive energies of Th to Cm missed by up to 1 eV per atom.", "The density takes Pu's mass number as 244.", "The states at the Fermi level are averaged over about 0.1 eV.", "A label such as K1 counts that element's sites, in the structure's order.", "The formation energy is relative to bcc K, distorted δ-Pu (not its usual form, antiferromagnetic in r²SCAN+rVV10, unlike the real metal), ω-Zr (lower in r²SCAN+rVV10 than its usual form) and trigonal Te.", "Our list of phases has no other structure of this formula, so none was compared.", "A partly filled 5f shell has several states in r²SCAN, and a calculation can end in one that is up to 0.1 eV per atom above the lowest, with another gap and another ranking of the magnetic orders. In our tests, r²SCAN's volumes for metals with moments on plutonium ran from 6% too small to 10% too large.", "The moments on plutonium are the spins alone, without the orbital moment, which opposes the spin and is usually as large or larger. The real moments on plutonium, and their order, may be quite different, and in many such metals they vanish. With five 5f electrons plutonium's real moment is about 1 μB at most, and with six it is zero, so a larger spin here doesn't mean a larger real moment.", "Plutonium has no stable isotope, so this crystal is radioactive.", "DFT can miss strong correlation in the 5f bands of plutonium, so the real states at the Fermi level may be quite different.", "r²SCAN+rVV10 can give a metal moments that are too large, or that the real one lacks, and can choose the wrong order."], "caution": "Some of these results are doubtful; see the notes after them.", "structure": {"cell": {"a": 7.579, "b": 4.359, "c": 8.56, "beta": 106.89}, "sites": [["K", "1a", 0, 0, 0], ["K", "1e", 0.5, 0.5, 0], ["Pu", "1f", 0, 0.5, 0.5], ["Zr", "1g", 0.5, 0, 0.5], ["Te", "2m", 0.2545, 0, 0.7148], ["Te", "2n", 0.2793, 0.5, 0.2933]], "relaxed_in": "r²SCAN+rVV10", "before_relaxation": {"source": "a calculated one from the Alexandria database", "space_group": "P2/m", "cell": {"a": 7.617, "b": 4.376, "c": 8.668, "beta": 106.78}, "sites": [["K", "1a", 0, 0, 0], ["K", "1e", 0.5, 0.5, 0], ["Pu", "1f", 0, 0.5, 0.5], ["Zr", "1g", 0.5, 0, 0.5], ["Te", "2m", 0.2521, 0, 0.7097], ["Te", "2n", 0.2797, 0.5, 0.2962]]}}, "values": {"formation_energy_eV_per_atom": -1.302, "energy_above_hull_meV_per_atom": 16, "cohesive_energy_eV_per_atom": 4.0, "band_gap_eV": 0.0, "states_at_fermi_level_per_eV_per_atom": 0.47, "unenhanced_sommerfeld_coefficient_mJ_per_K2_per_mol_of_atoms": 1.1, "density_g_per_cm3": 5.67, "volume_Å3_per_atom": 33.82, "magnetic_order": "antiferromagnetic", "kind_of_order_is_decided_in_this_method": false, "net_moment_μB_per_formula_unit": 0.0, "formation_energy_with_spin_orbit_eV_per_atom": -1.285, "band_gap_with_spin_orbit_eV": 0.0, "states_at_fermi_level_with_spin_orbit_per_eV_per_atom": 0.52, "dimensions_of_bonding": 3, "is_polar": false, "nearest_neighbours_Å": {"Zr–Te": 2.97, "Pu–Te": 3.13, "K–Te": 3.4}, "neighbours": {"K1": "6 Te (2 at 3.52 and 4 at 3.53 Å) [KTe₆ octahedron, angles 76 to 104°]", "K2": "6 Te at 3.40 Å [KTe₆ octahedron, angles 76 to 104°]", "Pu": "6 Te at 3.13 Å [PuTe₆ octahedron, angles 86 to 94°]", "Zr": "6 Te (2 at 2.97 and 4 at 2.99 Å) [ZrTe₆ octahedron, angles 87 to 93°]", "Te1": "1 Zr at 2.97 Å, 2 Pu at 3.13 Å and 3 K (2 at 3.40 and 1 at 3.52 Å)", "Te2": "2 Zr at 2.99 Å, 1 Pu at 3.13 Å and 3 K (1 at 3.40 and 2 at 3.53 Å)"}, "lowest_mixture_of_other_formulas": [{"formula": "KPuTe2", "space_group": "R-3m", "share_of_atoms": 0.5, "formation_energy_eV_per_atom": -1.457, "structure_is_from": "Alexandria"}, {"formula": "K2ZrTe3", "space_group": "P2_1/m", "share_of_atoms": 0.375, "formation_energy_eV_per_atom": -1.216, "structure_is_from": "OQMD"}, {"formula": "ZrTe", "space_group": "P-6m2", "share_of_atoms": 0.125, "formation_energy_eV_per_atom": -1.074, "structure_is_from": "the Materials Project"}], "energy_above_that_mixture_meV_per_atom": 16}, "notes_on_the_results": {"notes": ["Through its 6 Te, Pu shares edges with 2 Pu and 4 Zr. Through its 6 Te, Zr shares edges with 4 Pu and 2 Zr. That count leaves out K.", "The magnetic order is undecided, since the lowest states are too close to rank with confidence."]}, "run_times": {"relaxation_and_ground_state": ["The learned potential PET-OMat, first guess at the structure, which DFT may not use (8 atoms): 7 s on 4 vCPUs (AMD EPYC).", "r²SCAN+rVV10 single point (8 atoms, 36 k-points, spin-polarised): 2.3 min on 4 vCPUs (Intel Xeon).", "r²SCAN+rVV10 single point, 16 runs (spin-polarised): from 21 s (8 atoms, 240 k-points, light settings) to 4.2 min (32 atoms, 60 k-points, light settings) on 16 vCPUs, summing to 23 min.", "r²SCAN+rVV10 single point, 2 runs (32 atoms, 48 k-points, spin-polarised, light settings): 4.6 to 7.3 min each on 32 vCPUs.", "r²SCAN+rVV10 relaxation (8 atoms, 140 k-points, spin-polarised, 6 steps): 85 s on 16 vCPUs (AMD EPYC).", "r²SCAN+rVV10 single point with band energies (16 atoms, 168 k-points, bands at 157 k-points, spin-polarised): 1.7 min on 16 vCPUs (AMD EPYC).", "r²SCAN+rVV10 single point with density of states (16 atoms, 40 k-points, 320-point k-mesh for the density of states, spin-polarised): 87 s on 16 vCPUs (Intel Xeon).", "r²SCAN+rVV10+SOC single point with density of states (16 atoms, 40 k-points, 320-point k-mesh for the density of states): 33 min on 16 vCPUs (Intel Xeon).", "Together these used 23 vCPU-hours."]}}